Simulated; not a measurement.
{"formula": "CsAg3Cl4", "space_group": "Cmmm", "property": "band gap", "method": {"name": "HSE06, without phonons or spin–orbit coupling, but for the values that name the coupling", "program": "dft", "known_error": "In our tests on 80 compounds of Cu or Ag, HSE06 missed the measured gap by 0.35 eV on average, and was usually too narrow."}, "notes": ["Coordinates of k are in the reciprocal axes of the conventional cell."], "values": {"band_gap_eV": 2.27, "gap_type": "indirect", "valence_top_at": "zone-boundary point k = (0, 1, 0.5)", "conduction_bottom_at": "Γ", "least_direct_gap_eV": 2.47, "least_direct_gap_at": "Γ", "band_gap_with_spin_orbit_eV": 2.25}, "structure": {"cell": {"a": 7.552, "b": 14.961, "c": 3.997}, "sites": [["Cs", "2a", 0, 0, 0], ["Ag", "2c", 0.5, 0, 0.5], ["Ag", "4j", 0, 0.2427, 0.5], ["Cl", "8q", 0.2365, 0.3708, 0.5]], "relaxed_in": "r²SCAN+rVV10", "starting_structure": "a calculated one from the Alexandria database"}, "ground_state": {"method": "r²SCAN+rVV10", "program": "dft", "energy_above_hull_meV_per_atom": 130, "band_gap_eV": 1.3, "magnetic_order": "none"}, "notes_on_the_results": {"notes": ["The gap with spin–orbit coupling is HSE06's, less the 0.02 eV that the coupling takes from the gap in r²SCAN on this structure."]}, "run_times": {"this_property": ["HSE06 single point with band energies (8 atoms, 64 k-points, bands at 1 k-point): 17 s on 16 vCPUs (Intel Xeon).", "r²SCAN single point, 2 runs (8 atoms): 12 s (54 k-points) and 13 s (168 k-points) on 4 vCPUs (Intel Xeon).", "r²SCAN single point with band energies, 2 runs (8 atoms, 54 k-points): 11 s (bands at 15 k-points) and 26 s (bands at 64 k-points) on 4 vCPUs (Intel Xeon).", "r²SCAN+SOC single point with band energies (8 atoms, 54 k-points, with a search for the band edges over many further k-points): 9 s on 16 vCPUs (Intel Xeon).", "Together these used 11 vCPU-minutes.", "Of these, the runs added for a study of the band edges with spin–orbit coupling (methods run: r²SCAN, r²SCAN+SOC) used 6.5 vCPU-minutes.", "A calculation may also rest on runs that weren't added for it."]}}